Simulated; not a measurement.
{"formula": "Ag2HgGeTe2S2", "space_group": "C2", "property": "band gap", "method": {"name": "HSE06, without phonons or spin–orbit coupling, but for the values that name the coupling", "program": "dft", "known_error": "In our tests on 80 compounds of Cu or Ag, HSE06 missed the measured gap by 0.35 eV on average, and was usually too narrow."}, "notes": ["The change that spin–orbit coupling makes to the gap is from HSE06 made self-consistent with it.", "The remaining notes are on the crystal's structure and ground state.", "The ground state's two gaps alone don't show whether spin–orbit coupling has inverted the bands."], "values": {"band_gap_eV": 0.86, "gap_type": "direct", "valence_top_at": "Γ", "conduction_bottom_at": "Γ", "least_direct_gap_eV": 0.86, "band_gap_with_spin_orbit_eV": 0.72, "gap_type_with_spin_orbit": "indirect, but nearly direct", "least_direct_gap_with_spin_orbit_eV": 0.74}, "structure": {"cell": {"a": 13.286, "b": 5.929, "c": 5.912, "beta": 114.69}, "sites": [["Ag", "4c", 0.245, 0, 0.3191], ["Hg", "2a", 0, 0.4226, 0], ["Ge", "2b", 0, 0.9197, 0.5], ["Te", "4c", 0.139, 0.1829, 0.8427], ["S", "4c", 0.1063, 0.7268, 0.3582]], "relaxed_in": "r²SCAN+rVV10", "starting_structure": "a calculated one from the Open Quantum Materials Database"}, "ground_state": {"method": "r²SCAN+rVV10", "program": "dft", "energy_above_hull_meV_per_atom": 47, "band_gap_eV": 0.41, "band_gap_with_spin_orbit_eV": 0.3, "magnetic_order": "none"}, "run_times": {"this_property": ["HSE06 single point with band energies, 3 runs (8 atoms, bands at 3 k-points): from 37 s (48 k-points) to 46 s (42 k-points) on 16 vCPUs, summing to 2.1 min.", "HSE06 single point, 3 runs (8 atoms): from 53 s (75 k-points) to 56 s (48 k-points) on 16 vCPUs, summing to 2.7 min.", "HSE06+SOC single point with band energies, 2 runs (8 atoms, 48 k-points): 3.2 min (bands at 5 k-points) and 5.2 min (bands at 2 k-points) on 16 vCPUs (AMD EPYC).", "Together these used 3.5 vCPU-hours."]}}